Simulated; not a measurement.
{"formula": "Ag2MgInF7", "space_group": "Imma", "property": "orbital make-up of the electronic states", "method": {"name": "r²SCAN, with Löwdin's projections of the states", "program": "our DFT code", "known_error": "In our tests on 61 crystals, our DFT code and VASP agreed within 0.05 eV on a centre and 1 point on a share nine times in ten, but another choice of orbitals often changes a share by 10 to 60% of itself, and typically moves a centre by 0.1 eV, or by 0.3 for an early metal's d and 0.7 for a metal's p."}, "notes": ["Our DFT code projects the states on free atoms' orbitals, made orthogonal by Löwdin's method, and our own script averages over energy, so counts and shares are approximate.", "A shell's centre is the mean energy of the middle 80% of its filled states, over all its element's atoms, and its marks are the means around their 10% and 90% points. Its count includes its share of the bonds, so a formally empty shell has one too.", "What a shell has below the lowest energy that is counted, as in the 2s bands of N, O and F, is left out, so its count can be short.", "Energies are from the valence-band top, and states are counted down to −12 eV, or −17 for In 5s. A shell may have gaps between its marks, so its centre is a mean and needn't be a level. Weight in a distant band can pull a mark far out, and the centre too.", "The shares of the highest filled and the lowest empty state are means over any states that are degenerate with them. Those within 0.3 eV can differ, since a flatter band nearby can outweigh that state.", "These states are calculated without spin–orbit coupling, which would split In 5p.", "The remaining notes are on the crystal's structure and ground state.", "r²SCAN puts Cu's and Ag's filled d levels too high, so such a compound's gap is typically 1 to 2 eV too narrow, and can close."], "caution": "Some of these results are doubtful; see the notes after them.", "values": {"filled_shells": {"Ag 4d": {"electrons_per_atom": 10.0, "centre_eV": -0.9, "lower_mark_eV": -2.3, "upper_mark_eV": -0.3}, "In 5s": {"electrons_per_atom": 0.4, "centre_eV": -6.67, "lower_mark_eV": -6.8, "upper_mark_eV": -5.7}, "In 5p": {"electrons_per_atom": 0.5, "centre_eV": -5.05, "lower_mark_eV": -5.6, "upper_mark_eV": -3.2}, "F 2p": {"electrons_per_atom": 5.7, "centre_eV": -3.98, "lower_mark_eV": -5.4, "upper_mark_eV": -2.5}}, "shares_within_0.3_eV_of_the_valence_band_top_percent": {"Ag 4d": 81, "F 2p": 17, "the rest": 1}, "shares_within_0.3_eV_of_the_conduction_band_bottom_percent": {"In 5s": 15, "F 2p": 5, "In 5p": 1, "Ag 4d": 1, "the rest": 79}, "shares_of_the_highest_filled_state_percent": {"Ag 4d": 81, "F 2p": 18, "the rest": 1}, "shares_of_the_lowest_empty_state_percent": {"In 5s": 15, "F 2p": 3, "Ag 4d": 1, "the rest": 82}}, "structure": {"cell": {"a": 7.466, "b": 10.582, "c": 7.803}, "sites": [["Ag", "4a", 0, 0, 0], ["Ag", "4c", 0.25, 0.25, 0.25], ["Mg", "4d", 0.25, 0.25, 0.75], ["In", "4b", 0, 0, 0.5], ["F", "4e", 0, 0.25, 0.8153], ["F", "8h", 0, 0.1012, 0.269], ["F", "16j", 0.2073, 0.1191, 0.5709]], "relaxed_in": "r²SCAN", "starting_structure": "a calculated one from the Materials Cloud three-dimensional crystals database, as copied in the data set Massive Atomic Diversity"}, "ground_state": {"method": "r²SCAN", "program": "our DFT code", "energy_above_hull_meV_per_atom": 9, "magnetic_order": "none"}, "notes_on_the_results": {"notes": ["The rest of the states lies in shells that aren't named, such as most elements' outer s, or in no orbital, as between the atoms. At the conduction-band bottom it is so large that the named shells are a poor description. Most metals' empty p shells aren't projected on, so their neighbours' counts and shares take in part of that weight."]}, "run_times": {"this_property": ["Our DFT code, r²SCAN single point with density of states (22 atoms, 4×4×4 k-mesh, 9×9×9 k-mesh for the density of states): 29 s on 16 vCPUs (AMD EPYC)."]}}